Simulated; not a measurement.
{"formula": "C15H17ClCuN2O2", "space_group": "P-1", "property": "relaxed structure and formation energy", "method": {"name": "r²SCAN+rVV10", "program": "dft", "known_error": "On molecular and organic crystals with hydrogen in our tests, none with a Hubbard U, it put 14 formation energies 0.1 eV per atom below their measured enthalpies, and made volumes 5% too small, on average. Its competing phases and elements may have used any of our builds. Put on one zero, their energies agreed within 0.13 meV per atom in nine of ten, but about one magnetic run in fifty ended in another state."}, "notes": ["The hull is built from a list of measured and predicted phases of these elements, in the same method. Most of those were relaxed by a learned potential and then loosely by DFT, which in a few left the potential's cell as it was.", "In our tests the cohesive energies of 22 transition metals missed by 0.4 eV per atom on average, and a compound carries its elements' errors in proportion.", "The formation energy leaves out zero-point energy, which matters with so much hydrogen.", "The cohesive energy is relative to free atoms, and not to free molecules.", "An organic compound can lie far above the hull and still keep, since its bonds change only over high barriers.", "The groups are judged by their atoms' distances, and leave out bonds to metals.", "A label such as N1 counts that element's sites, in the structure's order.", "The formation energy is relative to N₂ molecules, H₂ molecules, fcc Cu, graphite, O₂ molecules and Cl₂ molecules.", "Our list of phases has no other structure of this formula, so none was compared.", "r²SCAN binds monovalent Cu in oxides too weakly against divalent Cu and the metal, by about 0.1 eV for each Cu atom in our test against measurement. So it makes Cu₂O unstable against CuO and Cu, though the real one is stable. r²SCAN binds monovalent Cu in halides too weakly against divalent Cu and the metal, by 0.3 to 0.5 eV for each Cu atom in our tests against measurement. So it makes the real CuCl, CuBr and CuI unstable, and halides with less Cu too stable.", "Without a U, the gap in r²SCAN+rVV10 of a compound with moments on an open d shell can be several times too narrow.", "r²SCAN+rVV10 can choose the wrong magnetic order, or give one to a crystal that really has none."], "caution": "Some of these results are doubtful; see the notes after them.", "values": {"formation_energy_eV_per_atom": -0.178, "energy_above_hull_meV_per_atom": 193, "cohesive_energy_eV_per_atom": 4.81, "band_gap_eV": 1.58, "gap_is_direct": true, "least_direct_gap_eV": 1.58, "density_g_per_cm3": 1.69, "volume_Å3_per_atom": 9.21, "magnetic_order": "antiferromagnetic", "kind_of_order_is_decided_in_this_method": false, "net_moment_μB_per_formula_unit": 0.0, "covalent_groups_of_non_metals_per_formula_unit": {"C14H13N2O": 1, "CH4O": 1}, "dimensions_of_bonding": 0, "is_polar": false, "nearest_neighbours_Å": {"H–O": 0.98, "H–C": 1.08, "N–C": 1.29, "C–O": 1.31, "C–C": 1.38, "Cu–O": 1.91, "Cu–Cl": 2.25}, "neighbours": {"N1": "2 C at 1.34 Å (119° apart) and 1 Cu at 1.99 Å", "N2": "2 C at 1.29 and 1.45 Å (118° apart) and 1 Cu at 1.93 Å", "H1, H2, H3, H4, H5, H6, H7, H8, H9, H10, H11, H12, H13, H15, H16 and H17": "1 C at 1.08 to 1.10 Å", "H14": "1 O at 0.98 Å, facing 1 O at 1.91 Å (O–H···O 153°)", "Cu": "1 O at 1.91 Å, 2 N at 1.93 and 1.99 Å and 1 Cl at 2.25 Å [CuON₂Cl square, angles 83 to 96°]", "C1, C2, C4, C10, C11 and C13": "1 H at 1.08 to 1.09 Å and 2 C at 1.38 to 1.41 Å (C–C–C 118 to 122°)", "C3 and C7": "1 H at 1.08 to 1.09 Å, 1 N at 1.29 to 1.34 Å and 1 C at 1.38 to 1.43 Å (N–C–C 122 to 125°)", "C5": "1 N at 1.34 Å and 2 C at 1.39 and 1.50 Å", "C6": "2 H at 1.09 and 1.10 Å (108° apart), 1 N at 1.45 Å and 1 C at 1.50 Å (N–C–C 110°)", "C8 and C12": "3 C at 1.38 to 1.50 Å", "C9": "1 O at 1.31 Å and 2 C at 1.41 and 1.43 Å", "C14": "3 H (2 at 1.09 and 1 at 1.10 Å) and 1 O at 1.42 Å", "C15": "3 H at 1.09 Å and 1 C at 1.50 Å", "O1": "1 C at 1.31 Å and 1 Cu at 1.91 Å (C–O–Cu 127°)", "O2": "1 H at 0.98 Å and 1 C at 1.42 Å", "Cl": "1 Cu at 2.25 Å"}, "lowest_mixture_of_other_formulas": [{"formula": "C", "share_of_atoms": 0.355}, {"formula": "CH4", "space_group": "I-43m", "share_of_atoms": 0.197, "formation_energy_eV_per_atom": -0.258, "structure_is_from": "the Materials Project"}, {"formula": "NH3·H2O", "space_group": "Pbca", "share_of_atoms": 0.184, "formation_energy_eV_per_atom": -0.675}, {"formula": "NH4Cl", "space_group": "P-43m", "share_of_atoms": 0.158, "formation_energy_eV_per_atom": -0.706, "structure_is_from": "the Materials Project"}, {"formula": "H2O", "space_group": "R-3", "share_of_atoms": 0.079, "formation_energy_eV_per_atom": -1.067, "structure_is_from": "the Materials Project"}, {"formula": "Cu", "share_of_atoms": 0.026}], "energy_above_that_mixture_meV_per_atom": 193}, "structure": {"cell": {"a": 7.039, "b": 8.918, "c": 11.661, "alpha": 101.93, "beta": 101.07, "gamma": 92.8}, "sites": [["N", "2i", 0.1163, 0.3531, 0.2473], ["N", "2i", 0.1943, 0.3565, 0.0385], ["H", "2i", 0.0422, 0.2631, 0.5019], ["H", "2i", 0.0086, 0.155, -0.0023], ["H", "2i", 0.084, -0.001, 0.3854], ["H", "2i", 0.0736, 0.4861, 0.404], ["H", "2i", 0.14, 0.9699, 0.1806], ["H", "2i", 0.2514, 0.2616, 0.8734], ["H", "2i", 0.2587, 0.1273, 0.0325], ["H", "2i", 0.2809, -0.0226, 0.6085], ["H", "2i", 0.2897, 0.6291, 0.5634], ["H", "2i", 0.3318, 0.3837, 0.7363], ["H", "2i", 0.3526, 0.8971, 1], ["H", "2i", 0.418, 0.8757, 0.7981], ["H", "2i", 0.3892, 0.1528, 0.5889], ["H", "2i", 0.4369, 0.8198, 0.2105], ["H", "2i", 0.4678, 0.5016, 0.5941], ["H", "2i", 0.4699, 0.2972, 0.3749], ["H", "2i", 0.5326, -0.0015, 0.608], ["Cu", "2i", 0.1798, 0.5234, 0.17], ["C", "2i", 0.0692, 0.2453, 0.4117], ["C", "2i", 0.0901, 0.0996, 0.3472], ["C", "2i", 0.0842, 0.369, 0.3586], ["C", "2i", 0.1208, 0.0826, 0.2315], ["C", "2i", 0.13, 0.212, 0.1831], ["C", "2i", 0.1486, 0.2036, 0.0564], ["C", "2i", 0.2431, 0.3672, 0.9389], ["C", "2i", 0.2895, 0.508, 0.906], ["C", "2i", 0.2938, 0.655, 0.9835], ["C", "2i", 0.3355, 0.498, 0.7923], ["C", "2i", 0.3443, 0.785, 0.9403], ["C", "2i", 0.3803, 0.6267, 0.7505], ["C", "2i", 0.3829, 0.7714, 0.8272], ["C", "2i", 0.4112, 0.0583, 0.6357], ["C", "2i", 0.4193, 0.6138, 0.6272], ["O", "2i", 0.254, 0.6767, 0.0904], ["O", "2i", 0.4438, 0.1112, 0.7619], ["Cl", "2i", 0.1674, 0.7141, 0.3272]], "relaxed_in": "r²SCAN+rVV10", "before_relaxation": {"source": "a measured one from the Crystallography Open Database", "space_group": "P-1", "cell": {"a": 7.29, "b": 9.092, "c": 11.812, "alpha": 100.6, "beta": 98.48, "gamma": 91.81}, "sites": [["N", "2i", 0.119, 0.3529, 0.2456], ["N", "2i", 0.1994, 0.3639, 0.0393], ["H", "2i", 0.0409, 0.2476, 0.4803], ["H", "2i", 0.0455, 0.1701, 0.0054], ["H", "2i", 0.0738, 0.0143, 0.3719], ["H", "2i", 0.074, 0.4576, 0.3996], ["H", "2i", 0.1282, 0.9941, 0.1814], ["H", "2i", 0.2572, 0.2918, 0.888], ["H", "2i", 0.2587, 0.1503, 0.039], ["H", "2i", 0.2886, 0.0494, 0.6214], ["H", "2i", 0.3098, 0.6566, 0.5828], ["H", "2i", 0.3381, 0.4188, 0.7475], ["H", "2i", 0.3425, 0.8793, 0.9882], ["H", "2i", 0.4044, 0.8619, 0.8025], ["H", "2i", 0.4281, 0.1804, 0.6132], ["H", "2i", 0.4446, 0.824, 0.2182], ["H", "2i", 0.4459, 0.5294, 0.5993], ["H", "2i", 0.4792, 0.3022, 0.3689], ["H", "2i", 0.4962, 0.0182, 0.6106], ["Cu", "2i", 0.1765, 0.525, 0.1691], ["C", "2i", 0.0657, 0.2379, 0.4043], ["C", "2i", 0.0837, 0.0996, 0.3397], ["C", "2i", 0.085, 0.3634, 0.3553], ["C", "2i", 0.1165, 0.0875, 0.2267], ["C", "2i", 0.1318, 0.2166, 0.1816], ["C", "2i", 0.1578, 0.213, 0.0573], ["C", "2i", 0.2488, 0.379, 0.9418], ["C", "2i", 0.2914, 0.5169, 0.9091], ["C", "2i", 0.2918, 0.6581, 0.9842], ["C", "2i", 0.3364, 0.5118, 0.7957], ["C", "2i", 0.3381, 0.7853, 0.9405], ["C", "2i", 0.3773, 0.6379, 0.7542], ["C", "2i", 0.3772, 0.7745, 0.8287], ["C", "2i", 0.4148, 0.0899, 0.6429], ["C", "2i", 0.4171, 0.6297, 0.6304], ["O", "2i", 0.2511, 0.6754, 0.0901], ["O", "2i", 0.4603, 0.121, 0.7629], ["Cl", "2i", 0.1386, 0.7042, 0.3193]]}}, "measured": ["Measured at 298 K: a = 7.290 Å, b = 9.092 Å, c = 11.812 Å, α = 100.60°, β = 98.48° and γ = 91.81° (You et al., RSC Adv., 2016; COD 7224143). The relaxed volume is 7.9% smaller. In the measured cell, the relaxed fractional coordinates put every atom but H within 0.29 Å of its measured place, and every H within 0.65 Å. A measured place of H is often rough, above all where it was found with X-rays, which hardly see H and put it too near the atom that it is bonded to."], "notes_on_the_results": {"notes": ["DFT reaches this structure both by itself and after a learned potential has taken the relaxation's first steps. No distortion of lower symmetry was looked for, except any that an order of spins or orbitals brings, so the crystal may be unstable against one.", "The lowest orders that were compared lie within 1 meV per magnetic atom of each other, so in this method the crystal would order only below about 10 K, if at all, unless other pairs of spins couple more strongly.", "Its volume ends 8% smaller than in the measured structure from which it began. The calculation leaves out thermal and zero-point expansion.", "The strongest bonds, judged by their lengths, form separate CuC₁₄ON₂H₁₃Cl and CH₄O groups, and the shortest contact between those is H–O at 1.91 Å. Between atoms other than H it is O–O at 2.81 Å.", "The magnetic order is undecided, since the lowest states are too close to rank with confidence.", "The band gap is direct, at the zone-boundary point k = (0.5, 0, 0). The valence bands are as high at the zone-boundary point k = (0.5, −0.5, 0), to within 0.01 eV. Here k is in the reciprocal axes of the conventional cell."]}, "run_times": {"relaxation_and_ground_state": ["The learned potential PET-MAD, first guess at the structure, which DFT may not use (76 atoms): 40 s on 4 vCPUs (Intel Xeon).", "r²SCAN+rVV10 single point, 24 runs: from 7 s (76 atoms, 12 k-points, light settings) to 58 s (76 atoms, 12 k-points, spin-polarised, light settings) on 16 vCPUs, summing to 7.3 min.", "r²SCAN+rVV10 relaxation, 6 runs (76 atoms, spin-polarised): from 19 s (18 k-points, 2 steps) to 1.7 min (72 k-points, 2 steps) on 16 vCPUs, summing to 6.1 min.", "r²SCAN+rVV10 single point with band energies, 2 runs (76 atoms, 72 k-points, spin-polarised): 3.0 min (bands at 87 k-points) and 3.4 min (bands at 70 k-points) on 16 vCPUs (AMD EPYC).", "Together these used 5.3 vCPU-hours."]}}